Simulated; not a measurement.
{"property": "binding energies and charge levels of a defect pair", "host": "monoclinic HfO₂", "formula": "HfO2", "space_group": "P2_1/c", "defect": "La on a site of Hf next to an interstitial Li", "symbol": "La_Hf–Li_i", "method": "The defects' values and the gaps are calculated by DFT, and not measured. The main ones are the hybrid HSE06's, with PBE0's and r²SCAN's beside them where those were obtained. The program is the DFT code, a plane-wave PAW code, at 420 eV, with one mean-value k-point in each supercell. In every functional the cell is held at r²SCAN's lattice, and the host's sites and the distances between them are r²SCAN's. At each charge r²SCAN relaxed many starts in the small cell (sites, bonds made or broken, spins and random moves), and the best of those in the main cell. HSE06 then relaxed the best few at the charges that might be stable, with further starts where a carrier might settle on one atom. PBE0, whose gap is wider, relaxed HSE06's lowest states again. Charged cells have Kumagai and Oba's correction (Phys. Rev. B 89, 195205), by our own code, with the static permittivity. Band edges are the perfect crystal's in the same functional, a hybrid's from a coarse mesh plus r²SCAN's change to a fine one, and they aren't shifted to the measured gap. As a check of the size, r²SCAN's lowest structures were relaxed again in the large cell. There is no spin–orbit coupling, dispersion term or vibrational energy. Each run's spin is collinear and fixed. Open shells with no net spin were tried only on dangling bonds in a covalent crystal, or where some moments had turned over by themselves. Holes on separate anions were mostly tried only with parallel spins, so their net spin is undecided.", "known_error": "Against 60 measured levels of pairs, most of them in Si and none a deep one in an oxide, this method's HSE06 missed by 0.09 eV on average and by at most 0.42, so close levels or spins may be in the wrong order, and 14 of the 60 came out metastable or at or beyond a band's edge. Against 18 measured binding energies HSE06 missed by 0.21 eV on average and by at most 0.74, nearly always binding too strongly. Other functionals' values weren't checked against measurements. Levels in wide-gap oxides and nitrides are probably less sure, since they move with the share of exact exchange. The large cell moved about 95% of r²SCAN's levels and bindings by 0.09 eV or less, though it tends to move a layered host's further. Searching 61 defects again, with three times the random moves, found a lower state in HSE06 for 5 of them, by 0.2 to 0.5 eV, and at 7 of 183 stable charges.", "definitions": "The two parts are nearest neighbours of their kinds of site, and an interstitial lies beside its partner or on an atom beside it. A binding energy is the separate parts' energy less the pair's, so it's positive where they attract. At a fixed charge the parts share it in the cheapest way that their counted states allow, which may leave a hole (h⁺) or an electron (e⁻) to the crystal. At a given Fermi level each has its own stable charge, and electrons come and go at that level. A neutral defect is the lowest of its neutral state and its charged ones with their carriers given to the crystal, at the band's edge or self-trapped. Each charge has the lowest sites, shape and spin that were found for it, so a level may join states on unlike sites. Levels are thermodynamic. Stable charges, structures and unlabelled values are HSE06's. A level at or just beyond an edge is of a localised state, and may lie inside the real gap, above all where HSE06's is too narrow. Another functional's values are for the same charges, from its own valence band, and may lie outside its own gap. They're left out where no such state was obtained in it, or its lowest isn't counted. A state isn't counted if a carrier has over 30% of its weight spread on the far half of the atoms, so shallow, hydrogen-like levels are missing, and such a donor or acceptor shows as charged across the gap. Nor is one in which the host breaks down at an extreme charge, by joining its anions with more holes than the parts bring or by further atoms leaving their sites, though most that have a milder charge's shape do count, as do most pairs with v_O at +2. Such states weren't searched in full. A state's energy is its cell's less the perfect cell's, with its electrons exchanged at the valence band's top and no reservoir for its atoms. Its nearest atoms are in Å from its middle. An atom's moment is the spin in its share of the cell, which can be a neighbour's dangling bond's. A small v is a vacancy.", "notes_with_values_in_HSE06_unless_they_name_another_method": ["Some of these results are doubtful; see the notes after them."], "band_gap_eV": {"HSE06": 5.69, "PBE0": 6.45, "r2SCAN": 4.59}, "binding_energies": {"at_fixed_charge": [{"reaction": "La_Hf(+1) + Li_i(+1) → La_Hf–Li_i(+2)", "doubt": "Undecided, since in HSE06 it would move by -0.5 eV with the rearranged states that aren't counted.", "binding_eV": {"HSE06": 0.06, "PBE0": 0.06}}, {"reaction": "La_Hf(0) + Li_i(+1) → La_Hf–Li_i(+1)", "binding_eV": {"HSE06": 0.24, "PBE0": 0.24, "r2SCAN": 0.23, "r2SCAN_in_the_large_cell": 0.23}}, {"reaction": "La_Hf(-1) + Li_i(+1) → La_Hf–Li_i(0)", "binding_eV": {"HSE06": 0.36, "PBE0": 0.36, "r2SCAN": 0.35, "r2SCAN_in_the_large_cell": 0.38}}, {"reaction": "La_Hf(-1) + Li_i(0) → La_Hf–Li_i(-1)", "binding_eV": {"HSE06": 0.2, "PBE0": 0.2, "r2SCAN": 0.17, "r2SCAN_in_the_large_cell": 0.17}}, {"reaction": "La_Hf(-1) + Li_i(-1) → La_Hf–Li_i(-2)", "binding_eV": {"HSE06": 0.01, "PBE0": 0.02, "r2SCAN": 0.05, "r2SCAN_in_the_large_cell": -0.02}}], "by_fermi_level_in_HSE06": [{"fermi_level": "the host's own trapped hole's", "reaction": "La_Hf(+2) + Li_i(+1) + e⁻ → La_Hf–Li_i(+2)", "doubt": "Undecided, since in HSE06 it would move by -0.5 eV with the rearranged states that aren't counted.", "binding_eV": {"HSE06": -0.04}}, {"fermi_level": "mid-gap", "reaction": "La_Hf(-1) + Li_i(+1) → La_Hf–Li_i(0)", "binding_eV": {"HSE06": 0.36}}, {"fermi_level": "the conduction band's bottom", "reaction": "La_Hf(-1) + Li_i(-1) → La_Hf–Li_i(-2)", "binding_eV": {"HSE06": 0.01}}], "between_neutral_defects_in_HSE06": {"binding_eV": {"HSE06": 5.05}, "with_their_carriers_in_the_crystal": []}}, "stable_charges_in_HSE06": [2, 1, 0, -1, -2], "charge_transition_levels": [{"transition": "(+2/+1)", "above_valence_band_eV": {"HSE06": 0.17, "PBE0": 0.55, "r2SCAN": -0.37, "r2SCAN_in_the_large_cell": -0.37}, "below_conduction_band_in_HSE06_eV": 5.52}, {"transition": "(+1/0)", "above_valence_band_eV": {"HSE06": 0.62, "PBE0": 1.0, "r2SCAN": 0.03, "r2SCAN_in_the_large_cell": 0.02}, "below_conduction_band_in_HSE06_eV": 5.06}, {"transition": "(0/-1)", "above_valence_band_eV": {"HSE06": 5.59, "PBE0": 6.0, "r2SCAN": 4.76, "r2SCAN_in_the_large_cell": 4.8}, "below_conduction_band_in_HSE06_eV": 0.1}, {"transition": "(-1/-2)", "above_valence_band_eV": {"HSE06": 5.6, "PBE0": 5.99, "r2SCAN": 4.77, "r2SCAN_in_the_large_cell": 4.81}, "below_conduction_band_in_HSE06_eV": 0.09}], "parts_alone": {"La_Hf": {"stable_charges_in_HSE06": [2, 1, 0, -1], "charge_transition_levels": [{"transition": "(+2/+1)", "above_valence_band_eV": {"HSE06": 0.21, "PBE0": 0.59}, "below_conduction_band_in_HSE06_eV": 5.48}, {"transition": "(+1/0)", "above_valence_band_eV": {"HSE06": 0.35, "PBE0": 0.73}, "below_conduction_band_in_HSE06_eV": 5.34}, {"transition": "(0/-1)", "above_valence_band_eV": {"HSE06": 0.74, "PBE0": 1.12, "r2SCAN": 0.15, "r2SCAN_in_the_large_cell": 0.17}, "below_conduction_band_in_HSE06_eV": 4.95}]}, "Li_i": {"stable_charges_in_HSE06": [1, -1], "charge_transition_levels": [{"transition": "(+1/-1)", "above_valence_band_eV": {"HSE06": 5.42, "PBE0": 5.82, "r2SCAN": 4.61, "r2SCAN_in_the_large_cell": 4.6}, "below_conduction_band_in_HSE06_eV": 0.27}], "levels_of_metastable_charges_between": [{"transition": "(+1/0)", "above_valence_band_eV": {"HSE06": 5.43, "PBE0": 5.83, "r2SCAN": 4.58, "r2SCAN_in_the_large_cell": 4.58}, "below_conduction_band_in_HSE06_eV": 0.26}, {"transition": "(0/-1)", "above_valence_band_eV": {"HSE06": 5.41, "PBE0": 5.81, "r2SCAN": 4.65, "r2SCAN_in_the_large_cell": 4.63}, "below_conduction_band_in_HSE06_eV": 0.28}]}}, "states": [{"method": "HSE06", "charge": 2, "stable_for_fermi_levels_eV": [0.0, 0.17], "net_spin_μB": 2, "structure": "One Li lies between the sites, with 5 O at 1.80 to 2.27 Å and 3 Hf at 2.52 to 2.78 Å. One La lies on a 7-fold site of Hf, with 7 O at 2.28 to 2.44 Å. Those two atoms are 3.13 Å apart. Its largest moments, in μB, are 0.53 on O, 0.48 on O, 0.46 on O and 0.42 on O.", "energy_eV": {"HSE06": 9262.647}, "of_which_Kumagai_Oba_correction_eV": 0.388, "nearest_atoms": ["Li 0.83 -1.09 0.75", "La -0.83 1.09 -0.75", "O -0.12 0.29 1.37", "O 0.36 -2.22 2.14", "O 2.56 -0.26 0.31", "O 0.25 -0.97 -1.19", "O 0.75 -3.00 -0.46", "O -1.72 2.58 -2.24", "O 1.27 2.04 -0.31", "O -2.11 2.62 0.54", "O -2.06 -0.14 -2.40", "O -2.56 -0.19 0.38", "Hf 2.20 -1.70 -1.27", "Hf -1.49 -1.18 1.98", "O 2.20 -0.08 2.94", "Hf 1.56 1.42 1.67", "O 3.10 -2.72 0.46", "Hf 1.54 -3.81 1.50", "O 3.14 2.45 0.57"], "next_state_found": {"method": "HSE06", "higher_by_eV": {"HSE06": 0.12}, "net_spin_μB": 2, "structure": "One Li lies between the sites, with 4 O at 1.82 to 2.03 Å and 4 Hf at 2.58 to 2.85 Å. One La lies on a 7-fold site of Hf, with 7 O at 2.21 to 2.48 Å. Those two atoms are 3.75 Å apart. Its largest moments, in μB, are 0.64 on O, 0.58 on O, 0.37 on O and 0.28 on O."}}, {"method": "HSE06", "charge": 1, "stable_for_fermi_levels_eV": [0.17, 0.62], "net_spin_μB": 1, "structure": "One Li lies between the sites, with 4 O at 1.82 to 2.02 Å and 3 Hf at 2.58 to 2.75 Å. One La lies on a 7-fold site of Hf, with 7 O at 2.23 to 2.46 Å. Those two atoms are 3.77 Å apart. Its largest moments, in μB, are 0.58 on O and 0.37 on O.", "energy_eV": {"HSE06": 9262.812}, "of_which_Kumagai_Oba_correction_eV": 0.125, "nearest_atoms": ["Li -0.87 -1.45 -0.82", "La 0.87 1.45 0.82", "O -0.23 -0.36 -2.13", "O 0.26 -2.86 -1.10", "O -2.48 -2.37 -0.18", "O -1.17 0.24 0.24", "O -0.19 3.27 1.54", "O 1.82 -0.02 2.32", "O 0.22 2.25 -1.31", "O 2.23 -0.08 -0.48", "O 2.64 2.75 -0.28", "O 2.20 2.68 2.49", "O -0.12 -2.05 1.50", "O -2.05 -2.53 -2.78", "Hf -1.94 -1.15 1.51", "Hf 1.58 -1.45 -1.90", "Hf -1.41 -4.08 -1.42", "O -3.14 0.17 -0.56", "Hf -1.48 1.25 -1.59"], "next_state_found": {"method": "HSE06", "higher_by_eV": {"HSE06": 0.13}, "net_spin_μB": 1, "structure": "One La lies on a 7-fold site of Hf, with 7 O at 2.27 to 2.46 Å. One Li lies between the sites, with 5 O at 1.80 to 2.23 Å and 3 Hf at 2.44 to 2.85 Å. Those two atoms are 3.08 Å apart. Its largest moments, in μB, are 0.47 on O and 0.47 on O."}}, {"method": "HSE06", "charge": 0, "stable_for_fermi_levels_eV": [0.62, 5.59], "net_spin_μB": 0, "structure": "One Li lies between the sites, with 4 O at 1.80 to 2.00 Å and 4 Hf at 2.51 to 2.81 Å. One La lies on a 7-fold site of Hf, with 7 O at 2.24 to 2.45 Å. Those two atoms are 3.81 Å apart.", "energy_eV": {"HSE06": 9263.435}, "of_which_Kumagai_Oba_correction_eV": 0, "nearest_atoms": ["Li -0.88 -1.48 -0.81", "La 0.88 1.48 0.81", "O 0.21 -2.89 -1.12", "O -0.29 -0.39 -2.16", "O -0.91 0.18 0.25", "O -2.52 -2.44 -0.20", "O -0.26 3.27 1.55", "O 1.75 -0.04 2.32", "O 0.13 2.25 -1.30", "O 2.61 2.76 -0.31", "O 2.19 -0.10 -0.50", "O 2.16 2.70 2.52", "O -0.25 -2.12 1.51", "Hf -2.06 -1.03 1.35", "O -2.14 -2.54 -2.78", "Hf 1.52 -1.46 -1.91", "Hf -1.50 -4.09 -1.43", "Hf -1.57 1.17 -1.47", "O -3.24 0.05 -0.44"], "next_state_found": {"method": "HSE06", "higher_by_eV": {"HSE06": 0.06}, "net_spin_μB": 0, "structure": "One Li lies between the sites, with 5 O at 1.80 to 2.27 Å and 3 Hf at 2.44 to 2.79 Å. One La lies on a 7-fold site of Hf, with 7 O at 2.25 to 2.44 Å. Those two atoms are 4.18 Å apart."}}, {"method": "HSE06", "charge": -1, "stable_for_fermi_levels_eV": [5.59, 5.6], "net_spin_μB": 1, "structure": "One Li lies between the sites, with 5 O at 1.83 to 2.37 Å and 5 Hf at 2.60 to 2.82 Å. One La lies on a 7-fold site of Hf, with 7 O at 2.24 to 2.48 Å. Those two atoms are 3.90 Å apart. Its largest moments, in μB, are 0.25 on Hf, 0.24 on Hf and 0.11 on Li.", "energy_eV": {"HSE06": 9269.021}, "of_which_Kumagai_Oba_correction_eV": 0.048, "nearest_atoms": ["Li -0.92 -1.47 -0.90", "La 0.92 1.47 0.90", "O -0.16 -0.36 -2.13", "O 0.26 -2.87 -1.01", "O -0.81 0.10 0.31", "O -2.44 -2.47 -0.08", "O -0.19 3.27 1.65", "O 1.82 -0.04 2.41", "O 0.19 2.23 -1.21", "O -2.02 -2.55 -2.70", "O 2.68 2.75 -0.20", "O 2.28 -0.09 -0.40", "O 2.23 2.70 2.61", "Hf -1.97 -1.04 1.44", "Hf 1.57 -1.44 -1.82", "Hf -1.56 1.09 -1.37", "Hf -1.43 -4.09 -1.33", "O -0.19 -2.16 1.66", "Hf -3.61 -1.38 -1.74", "O -3.24 0.08 -0.25"], "next_state_found": {"method": "HSE06", "higher_by_eV": {"HSE06": 0.02}, "net_spin_μB": 1, "structure": "One Li lies between the sites, with 5 O at 1.82 to 2.26 Å and 3 Hf at 2.45 to 2.79 Å. One La lies on a 7-fold site of Hf, with 7 O at 2.24 to 2.46 Å. Those two atoms are 4.13 Å apart. Its largest moments, in μB, are 0.24 on Hf and 0.21 on Hf."}}, {"method": "HSE06", "charge": -2, "stable_for_fermi_levels_eV": [5.6, 5.69], "net_spin_μB": 0, "structure": "One La lies on a 7-fold site of Hf, with 7 O at 2.24 to 2.50 Å. One Li lies between the sites, with 4 O at 1.80 to 1.96 Å and 4 Hf at 2.64 to 2.78 Å. Those two atoms are 3.92 Å apart.", "energy_eV": {"HSE06": 9274.619}, "of_which_Kumagai_Oba_correction_eV": 0.218, "nearest_atoms": ["La -0.87 -1.50 -0.91", "Li 0.87 1.50 0.91", "O -0.30 2.85 1.07", "O 0.60 0.03 -0.12", "O 0.17 0.34 2.21", "O 2.45 2.39 0.17", "O 0.09 -3.42 -1.55", "O -1.85 0.00 -2.38", "O 2.01 2.49 2.73", "O -0.25 -2.27 1.24", "O -2.27 -2.73 -2.57", "O -2.31 0.04 0.44", "O -2.70 -2.78 0.23", "Hf 1.92 0.82 -1.42", "Hf 1.40 4.06 1.37", "Hf -1.61 1.40 1.85", "O 0.11 2.11 -1.61", "O 3.08 -0.10 0.42", "Hf 1.45 -1.18 1.41", "Hf 3.65 1.40 1.79"], "next_state_found": {"method": "HSE06", "higher_by_eV": {"HSE06": 0.04}, "net_spin_μB": 0, "structure": "One Li lies between the sites, with 4 O at 1.78 to 2.07 Å and 6 Hf at 2.57 to 2.82 Å. One La lies on a 7-fold site of Hf, with 7 O at 2.24 to 2.44 Å. Those two atoms are 3.55 Å apart."}}, {"method": "HSE06", "charge": -3, "stable_for_fermi_levels_eV": null, "net_spin_μB": 1, "structure": "One La lies 0.31 Å from a 7-fold site of Hf, with 7 O at 2.24 to 2.53 Å. One Li lies between the sites, with 5 O at 1.81 to 2.30 Å and 5 Hf at 2.63 to 2.76 Å. Those two atoms are 3.93 Å apart. Its largest moments, in μB, are 0.25 on Hf, 0.24 on Hf and 0.11 on Li.", "energy_eV": {"HSE06": 9280.467}, "of_which_Kumagai_Oba_correction_eV": 0.579}, {"method": "HSE06", "charge": -4, "stable_for_fermi_levels_eV": null, "net_spin_μB": 0, "structure": "One La lies on a 7-fold site of Hf, with 7 O at 2.25 to 2.44 Å and 1 Li at 2.88 Å. One Li lies between the sites, with 4 O at 1.80 to 2.07 Å and 5 Hf at 2.60 to 2.81 Å. Those two atoms are 2.88 Å apart.", "energy_eV": {"HSE06": 9286.574}, "of_which_Kumagai_Oba_correction_eV": 1.066}, {"method": "HSE06", "charge": -5, "stable_for_fermi_levels_eV": null, "net_spin_μB": 1, "structure": "One Li lies between the sites, with 5 O at 1.83 to 2.32 Å and 5 Hf at 2.65 to 2.84 Å. One La lies 0.33 Å from a 7-fold site of Hf, with 7 O at 2.22 to 2.56 Å. Those two atoms are 3.95 Å apart. Its largest moments, in μB, are 0.28 on Hf.", "energy_eV": {"HSE06": 9292.808}, "of_which_Kumagai_Oba_correction_eV": 1.657}, {"method": "HSE06", "charge": -6, "stable_for_fermi_levels_eV": null, "net_spin_μB": 0, "structure": "One Li lies between the sites, with 5 O at 1.83 to 2.29 Å and 4 Hf at 2.65 to 2.83 Å. One La lies 0.34 Å from a 7-fold site of Hf, with 7 O at 2.21 to 2.57 Å. Those two atoms are 3.99 Å apart.", "energy_eV": {"HSE06": 9299.34}, "of_which_Kumagai_Oba_correction_eV": 2.651}], "search": {"charges_tried": [-6, -5, -4, -3, -2, -1, 0, 1, 2], "r2SCAN_relaxations_in_the_small_cell": 627, "r2SCAN_relaxations_in_the_main_cell": 64, "HSE06_relaxations": 44}, "host_crystal": {"lattice": "relaxed in r²SCAN", "primitive_cell_Å": ["5.1140 0.0000 -0.0063", "0.0000 5.1815 0.0000", "-0.8642 0.0000 5.2243"], "atoms_Å": ["Hf 0.8923 0.2168 1.5230", "Hf 3.3574 4.9648 3.6950", "Hf 3.7896 2.8075 1.0828", "Hf 0.4602 2.3740 4.1351", "O -0.1845 3.8465 2.7241", "O 4.4343 1.3350 2.4938", "O 4.0022 1.2557 5.1060", "O 0.2476 3.9258 0.1120", "O 1.6318 0.8613 3.4243", "O 2.6180 4.3202 1.7937", "O 2.1859 3.4521 4.4058", "O 2.0639 1.7294 0.8121"], "static_permittivity_in_r2SCAN_xx_yy_zz": [19.8, 18.3, 15.0], "supercells": {"small": {"atoms": 96, "nearest_image_Å": 10.6}, "main": {"atoms": 144, "nearest_image_Å": 12.4, "matrix": [[-1, 2, -1], [1, 2, 1], [2, -1, -1]], "k_point": [0.23, -0.23, -0.208]}, "large": {"atoms": 288, "nearest_image_Å": 15.9}}}, "notes_on_the_results": {"notes_with_values_in_HSE06_unless_they_name_another_method": ["La_Hf–Li_i(-1) has more electrons than such parts usually hold, near the conduction band, so some may be the host's own.", "La_Hf–Li_i(-2) has more electrons than such parts usually hold, near the conduction band, so some may be the host's own.", "La_Hf(+1) has a state in which atoms of the host have joined or left their sites to take the further holes, which isn't counted. It would lie under the less positive charges for a Fermi level below 0.79 eV. The state that is given lies 0.49 eV above it.", "La_Hf(+2) has a state in which atoms of the host have joined or left their sites to take the further holes, which isn't counted. It would lie under the less positive charges for a Fermi level below 0.55 eV. The state that is given lies 0.54 eV above it.", "Li_i(-1) has more electrons than such parts usually hold, near the conduction band, so some may be the host's own.", "In HSE06 the host traps a hole by itself, 0.10 eV from the band's edge, so a further one that a defect holds no more than 0.05 eV deeper isn't counted."]}, "run_times": ["search of many r²SCAN relaxations, four at a time, in the small cell, 12 runs (96 to 97 atoms): 2,140 to 7,394 s each on 16 vCPUs (AMD EPYC, Intel Xeon).", "r²SCAN relaxation, in the main cell, 65 runs: 79 to 688 s each on 8 vCPUs (AMD EPYC, Intel Xeon).", "HSE06 band edges, in the primitive cell (12 atoms): 17 s on 32 vCPUs (AMD EPYC).", "r²SCAN band edges, in the primitive cell, 2 runs (12 atoms): 8 to 42 s each on 32 vCPUs (AMD EPYC).", "HSE06 relaxation, in the main cell, 45 runs: 7 to 40 s each on one H100.", "r²SCAN relaxation, in the large cell: 94 s on 32 vCPUs (AMD EPYC).", "r²SCAN relaxation, in the large cell, 6 runs: 7 to 17 s each on one H100.", "PBE0 relaxation, in the main cell, 7 runs: 6 to 15 s each on one H100.", "PBE0 band edges, in the primitive cell (12 atoms): 15 s on 32 vCPUs (AMD EPYC)."]}